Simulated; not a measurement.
{"fragment": "Ta(CH3NCH2)(N(CH3)2)4", "formula": "TaC10H29N5", "face": "Al₃Ta(110)", "about": "Part of a network of reactions for the thermal atomic layer deposition of Al3Ta on itself. The slab was cut from the crystal at rev-vdW-DF2's lattice (a = 3.846, c = 8.550 Å), and is 8.1 Å thick, with its lowest 57% of atoms held and Al outermost. In rev-vdW-DF2 it had the lowest surface energy of 23 endings of 9 low-index faces that aren't polar, each in its smallest cell, at chemical potentials midway between those of the film's equilibria with its two neighbouring solids. In rev-vdW-DF2's tests of this slab with Cl, CO and an adatom, a finer k-mesh than the energies' moved an energy of adsorption by up to 0.01 eV (0.7%), a wider cell (where the site was the same) by 0.01 eV (0.6%), and more held layers by 0.04 eV (2.3%), where the percentages are of those energies' mean size.", "method": "Plane-wave PAW DFT. rev-vdW-DF2 made the structures and vibrations, from starts that learned potentials proposed, and r²SCAN+rVV10, optB88-vdW and RPBE are single points on those structures. optB88-vdW is close kin to rev-vdW-DF2, so their agreement shows little, and RPBE has no dispersion, so it binds large fragments too weakly. A star marks what is adsorbed. Each fragment is alone in its cell on a clean face, where a film that grows is crowded and rough. Energies are electronic, with no zero-point energy unless they say so. The slab is Al88Ta24, with its lowest 64 atoms held, in a cell of 1.86 nm² by 27.5 Å, with a dipole correction. Its k-mesh is 2×2 shifted for structures and 3×3 shifted for energies, which are extrapolated from a Gaussian smearing of 0.2 eV. Each energy had a search for lower electronic states. rev-vdW-DF2's also tested for a magnet, and the other methods have spin only where it found one. Free molecules and solids were relaxed in rev-vdW-DF2 too, in cells and meshes of their own, and each method has one cutoff for them and the slab. Atoms count as bonded within 1.22 times the sum of their covalent radii plus 0.1 Å, and hollows of different stacking aren't told apart. Wavenumbers are with the slab held still, so by the reduced mass the stretch of a bond to one of its atoms is too low, by up to about half where that atom is much the lighter.", "search": "The learned potential PET-MAD relaxed 112 starts, which were made by docking it at random sites. It then tried 96 changes to the lowest. Another learned potential relaxed 144 more starts. DFT relaxed 4 of the proposed structures.", "known_errors": ["Against 9 binding energies of H, O and small molecules on Ru, Rh and Ir, derived from measurements, the mean absolute error was 0.33 eV (29% of the mean size) in rev-vdW-DF2, 0.49 (43%) in r²SCAN+rVV10, 0.33 (29%) in optB88-vdW and 0.29 (25%) in RPBE. In rev-vdW-DF2, all of them were too strong. RPBE's error is mostly that of NH₃ and two alkanes, which it binds too weakly or not at all. In rev-vdW-DF2, 7 differences between them of over 0.2 eV (0.61 on average) were 25% off, and 100% had the right sign. So rev-vdW-DF2 missed our pass mark (0.2 eV and 25%, with differences under 50% off and 85% right in sign). Trends between faces are barely tested. No measured case had a halogen, a precursor or a large ligand, or was on Mo or a compound.", "In all 26 whole reactions that were checked against tabulated enthalpies (of metal halides, carbonyls and RuO₄), all four methods put the way from the gaseous precursor to the film too far uphill, by a mean 1.6 to 1.9 eV a molecule (47% to 57% of the mean size). Their spread doesn't show this error, and how it's shared among the steps is unknown.", "A random 75 early fragments were searched again, about three times as hard and from another seed. In rev-vdW-DF2 that found a state over 0.1 eV lower (3% of a mean formation energy) in 6 of them, by at most 0.8 eV. The larger ones among them had had about 50 to 65 starts on PET-MAD, where later ones have 112."], "first_starts_that_became_something_else_on_PET-MAD": {"Ta(CH3NCH2)(N(CH3)2)3* + N(CH3)2*": 16, "Ta(N(CH3)2)4* + CH3NCH2*": 4, "Ta(CH3NCH2)(N(CH3)2)2* + 2 N(CH3)2*": 1}, "formation_energy_eV": {"reaction": "Ta(solid) + 10 CH4(g) + 5 NH3(g) → Ta(CH3NCH2)(N(CH3)2)4* + 13 H2(g)", "rev-vdW-DF2": 7.59, "r²SCAN+rVV10": 8.69, "optB88-vdW": 6.94, "RPBE": 12.39, "range": "5.45 eV, 61% of their mean size (1.75 eV without RPBE)", "signs": "agree"}, "in_rev-vdW-DF2": {"bonded": "N to 1 Al (×2)", "bonds_to_the_slab_Å": {"N5–Al(s)": [2.02], "N14–Al(s)": [2.05]}, "own_bonds_Å": {"Ta1–C2": 2.13, "Ta1–N5": 2.24, "C2–N5": 1.48, "N5–C6": 1.47, "Ta1–N14": 2.4, "C10–N14": 1.48, "N14–C15": 1.48, "Ta1–N23": 2.01, "C19–N23": 1.44, "N23–C24": 1.46, "Ta1–N32": 2.03, "C28–N32": 1.46, "N32–C33": 1.46, "Ta1–N41": 2.04, "C37–N41": 1.45, "N41–C42": 1.46}, "bader_charge_e": -1.02, "bader_charges_e": {"Ta1": 2.41, "C2": -0.12, "N5": -1.31, "C6": 0.3, "C10": 0.29, "N14": -1.31, "C15": 0.28, "C19": 0.33, "N23": -1.11, "C24": 0.33, "C28": 0.34, "N32": -1.11, "C33": 0.33, "C37": 0.34, "N41": -1.13, "C42": 0.34}, "work_function_eV": {"clean": 4.01, "with_it": 3.28}, "largest_move_of_a_slab_atom_Å": 0.33, "poses_and_their_eV_above_it_on_the_structures_mesh": [["N to 1 Al (×2)", 0.0], ["N to 1 Al (×2)", 0.12], ["C to 1 Al; N to 1 Al (×2)", 0.17], ["Ta to 4 Al and 1 Ta; C to 1 Al; N to 1 Al (×3)", 0.21]], "structure_Å": "Ta1 0.00 0.00 3.94; C2 0.01 -1.76 2.75; H3 0.29 -2.75 3.16; H4 -0.79 -1.87 1.99; N5 1.14 -0.95 2.26; C6 2.43 -1.49 2.71; H7 2.39 -1.80 3.76; H8 2.70 -2.41 2.13; H9 3.24 -0.76 2.58; C10 -1.47 2.48 2.81; H11 -1.63 2.53 3.91; H12 -0.54 3.01 2.56; H13 -2.31 3.04 2.35; N14 -1.43 1.08 2.34; C15 -2.81 0.57 2.51; H16 -2.87 -0.50 2.26; H17 -3.15 0.72 3.54; H18 -3.53 1.10 1.85; C19 2.25 2.03 2.93; H20 2.04 3.03 2.51; H21 2.34 1.33 2.09; H22 3.23 2.10 3.44; N23 1.20 1.61 3.83; C24 1.06 2.56 4.92; H25 0.76 3.56 4.55; H26 2.01 2.68 5.48; H27 0.29 2.24 5.65; C28 2.48 -0.31 5.84; H29 3.19 -1.16 5.78; H30 2.85 0.48 5.19; H31 2.51 0.04 6.89; N32 1.13 -0.71 5.47; C33 0.73 -1.83 6.32; H34 0.81 -1.57 7.39; H35 1.38 -2.71 6.14; H36 -0.31 -2.13 6.10; C37 -1.89 0.30 6.33; H38 -1.10 1.03 6.55; H39 -2.86 0.85 6.32; H40 -1.93 -0.42 7.17; N41 -1.65 -0.38 5.07; C42 -2.63 -1.44 4.88; H43 -2.57 -2.17 5.72; H44 -3.67 -1.05 4.87; H45 -2.46 -1.98 3.94; Al(s) 1.09 -0.63 0.27; Al(s) -1.08 1.04 0.32"}, "run_times": ["a search for a fragment's poses with the learned potential PET-MAD (157 atoms): 2,111 s on 16 vCPUs (AMD EPYC).", "relaxations with a learned potential, and not DFT (157 atoms): 35 s on one shared H100.", "rev-vdW-DF2 relaxation of a slab, 5 runs (112 to 157 atoms): 74 to 1,744 s each on 16 vCPUs (AMD EPYC, Intel Xeon).", "rev-vdW-DF2 single point on a slab, with a search for lower electronic states, 2 runs (112 atoms): 42 to 577 s each on 16 vCPUs (AMD EPYC).", "r²SCAN+rVV10 single point on a slab, with a search for lower electronic states, 2 runs (112 to 157 atoms): 257 to 810 s each on 16 vCPUs (AMD EPYC, Intel Xeon).", "optB88-vdW single point on a slab, with a search for lower electronic states, 2 runs (112 to 157 atoms): 103 to 109 s each on 16 vCPUs (AMD EPYC).", "RPBE single point on a slab, with a search for lower electronic states, 2 runs (112 to 157 atoms): 89 to 201 s each on 16 vCPUs (Intel Xeon).", "a run of the DFT code that needed more memory (157 atoms): 301 s on 16 vCPUs (Intel Xeon).", "rev-vdW-DF2 single point on a slab, with a search for lower electronic states (157 atoms): 269 s on 32 vCPUs (Intel Xeon).", "rev-vdW-DF2 force constants of an adsorbate by finite differences in the DFT code, 8 runs (157 atoms): 886 to 2,870 s each on 16 vCPUs (AMD EPYC, Intel Xeon)."]}